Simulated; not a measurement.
{"formula": "Cu2Au8Zn3", "space_group": "Cmmm", "property": "optical response and colour of a metal", "method": {"name": "r²SCAN", "program": "dft", "known_error": "In our tests on 21 metals, its reflectance near 633 nm missed the measured one by 4 percentage points in the median, but by 19 to 28 in copper, TiN and AuAl₂, and in an earlier test by 38 in VN."}, "notes": ["The spectrum is that of independent particles, without local fields or spin–orbit coupling. The free electrons' damping isn't calculated, but taken as 0.1 eV. The transitions between bands are smeared by 0.1 eV, and their lifetimes, which would smooth peaks and dips, are left out.", "A reflectance is a flat surface's at normal incidence, and the colour is that of its mirror reflection in daylight. They and ε are means over polarisations. The film is free-standing and has that mean ε, and the sunlight is AM1.5G. The sphere is far smaller than the wavelength, and a value for a range is a mean over photon energy.", "r²SCAN puts the filled d bands of Au too high, so any transitions from them begin too low, in a true metal by some tenths of an eV.", "The lowest plasmon is taken as the first energy at which ε₁ rises through zero with an ε₂ under 2, or under 5 if that zero is sharp."], "values": {"unscreened_plasma_energy_of_free_electrons_eV": 7.12, "least_unscreened_plasma_energy_over_polarisations_eV": 6.66, "polarisation_of_plasmon_and_onset": "along c", "lowest_plasmon_eV": null, "interband_onset_eV": null, "reflectance_percent": {"450 nm": 68, "550 nm": 75, "633 nm": 82, "650 nm": 82}, "permittivity_at_633_nm": {"ε1": -19, "ε2": 10}, "interband_ε2": {"0.5 eV": 87, "0.75 eV": 52, "1 eV": 37, "1.25 eV": 24, "1.5 eV": 16, "2 eV": 9.3, "3 eV": 5.7, "5 eV": 4.2}, "plasmonic_quality_−ε1/ε2_at_633_nm": 1.8, "colour_CIELAB": {"L*": 90, "a*": 1, "b*": 7, "C*": 7}, "sunlight_absorbed_by_an_opaque_piece_percent": 20, "daylight_through_a_10_nm_film_percent": 33, "width_of_hyperbolic_range_eV": 0.0, "absorption_of_a_small_sphere_in_water_um2_per_um3": {"400 to 700 nm": 22, "700 to 1350 nm": 2.0}, "mean_interband_ε2_from_800_to_2500_nm": 39}, "structure": {"cell": {"a": 8.977, "b": 11.102, "c": 4.514}, "sites": [["Cu", "4i", 0, 0.247, 0], ["Au", "4j", 0, 0.1281, 0.5], ["Au", "4j", 0, 0.3738, 0.5], ["Au", "8p", 0.2415, 0.3737, 0], ["Zn", "2a", 0, 0, 0], ["Zn", "4h", 0.2547, 0, 0.5]], "relaxed_in": "r²SCAN", "starting_structure": "a calculated one from the Alexandria database"}, "ground_state": {"method": "r²SCAN", "program": "dft", "energy_above_hull_meV_per_atom": 81, "magnetic_order": "none"}, "notes_on_the_results": {"notes": ["The free electrons' plasma energy is 7.12 eV (7.3 along a, 6.7 along b and 7.4 along c). The plasmon is given for light polarised along c, where the crystal conducts best. That polarisation's ε₁ first rises through zero at 7.64 eV, but with an ε₂ of 2.8 that is too damped to count as a plasmon. With such a loss a zero counts only if its width is under a fifth of its energy, and this one's width is more than that energy. That polarisation has no plasmon up to 22 eV.", "For light polarised along c, the ε₂ of the transitions between bands is already over 1 at 0.3 eV, the lowest energy that is looked at, so no onset is given.", "At 633 nm, depending on the polarisation, it reflects 83% along a, 81% along b and 81% along c, a contrast of 2 points.", "The absorption of a small sphere of it in water has no strong, clear peak between 0.5 and 5 eV, but rises to 100 μm² per μm³ by 5 eV. The sphere's plasmon needs ε₁ near −3.5 and a small ε₂.", "From 7.39 eV to 7.64 eV, ε₁ is negative for one polarisation and positive for another. But to count as hyperbolic it has to be larger in size than ε₂ in both, and no such range is 0.05 eV wide. Within that stretch it comes nearest at 7.52 eV, where ε is 0.05 + 2.8i along a, −0.04 + 2.7i along b and −0.05 + 2.8i along c."]}, "run_times": {"this_property": ["r²SCAN single point with independent-particle optics (13 atoms, 250 k-points, 184 bands, k·p interpolation between the k-points): 3.5 min on 4 vCPUs (Intel Xeon)."]}}